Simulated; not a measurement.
{"formula": "SrLa12Co6", "space_group": "Im-3", "property": "magnetic ground state among collinear orders", "method": {"name": "r²SCAN", "program": "dft", "known_error": "On metals of V to Ni other than oxides and halides in our tests, it told rightly whether a magnet has a net moment or is an antiferromagnet in 82 of 96, made strong magnets' net moments 14% too large on average, and gave moments to 13 of 22 that have no magnetic order. Its competing phases and elements may have used any of our builds. Put on one zero, their energies agreed within 0.13 meV per atom in nine of ten, but about one magnetic run in fifty ended in another state."}, "notes": ["The moments are spins alone, and a site's is that within a sphere whose radius is about 0.4 of its atom's shortest bond.", "Moments that are too large can reverse the polarisation's sign, as they do in iron.", "r²SCAN puts the magnetic metals Cr, Fe and Co too low in energy beside many of their compounds, so one that has been made can seem unstable, most of all where that element is among its competing phases.", "In our tests r²SCAN made most magnetic metals' net moments too large, a few by over half. A weak moment can be several times too large, and even a large one may not be real."], "caution": "Some of these results are doubtful; see the notes after them.", "values": {"magnetic_order": "ferrimagnetic", "kind_of_order_is_decided_in_this_method": false, "net_moment_μB_per_formula_unit": 0.74, "magnetisation_T": 0.015, "site_moments_μB": {"Sr": 0.06, "La": [0.02, -0.02, -0.06], "Co": [0.78, 0.74, -0.8]}, "spin_polarisation_at_fermi_level_percent": -5, "list_of_orders": [{"order": "the ground state's order (spins opposed in none of the Co–Co pairs at 2.30 Å, 2/3 at 4.20 Å and 2/3 at 6.68 Å)", "energy_meV_per_magnetic_atom": -4.1}, {"order": "spins opposed in none of the Co–Co pairs at 2.30 Å, 1/3 at 4.20 Å and 2/3 at 6.68 Å", "energy_meV_per_magnetic_atom": -1.7}, {"order": "parallel spins", "energy_meV_per_magnetic_atom": 0}, {"order": "spins opposed in none of the Co–Co pairs at 2.30 Å, all at 4.20 Å and none at 6.68 Å", "energy_meV_per_magnetic_atom": 2.7}]}, "structure": {"cell": {"a": 10.387}, "sites": [["Sr", "2a", 0, 0, 0], ["La", "24g", 0, 0.1989, 0.3213], ["Co", "12e", 0.1106, 0, 0.5]], "relaxed_in": "r²SCAN", "starting_structure": "a guess, made by putting other elements into a known structure and scaling its cell"}, "ground_state": {"method": "r²SCAN", "program": "dft", "energy_above_hull_meV_per_atom": 90}, "notes_on_the_results": {"notes": ["By their coarse meshes of k-points, the list's energies can be several meV off.", "The polarisation is averaged over about 0.1 eV, and is negative since it favours the minority spin.", "The magnetic order is undecided, since the lowest states are too close to rank with confidence. One of them has opposed spins and no net moment, and the values are for another. Spins are parallel out to 2.30 Å, and opposed in 2/3 of the Co–Co pairs at 4.20 Å.", "This is the lowest state found from ten collinear starts. The list's distances and energies, per Co, are from rougher runs with fewer k-points, on the structure relaxed from parallel spins. With the full k-points, and relaxed only where that promised a gain, this state lies 5.9 meV per Co below parallel spins. Relaxing this order promised next to no gain, so its structure is the one to which the parallel start relaxed. The list leaves out further states, from +6.9 up."]}}